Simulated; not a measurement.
{"series": "Quadrupole couplings: perfect cells of amorphous In–Ga oxide (In:Ga = 1:2)", "what_changes": "the cell, or the atom", "about": "These values are gathered from the members' own records, and the series may have further members that aren't given here. A pair of members is compared in the methods that have both. The methods disagree on it if two put it in opposite orders, each by more than any stated margin, and it's otherwise too close to tell if one is within that margin. Signs are counted likewise. A percentage is null where the mean size is within the margin. Agreement between methods doesn't show that they're right.", "quantities": [{"quantity": "the mean size of ¹¹⁵In's C_Q over a cell's atoms, in MHz", "methods_and_checks": ["Plane-wave PAW DFT in VASP 6.6.1, with the potentials In_d, Ga_d_GW, Zn, O and H, at 450 eV, in a periodic amorphous cell of about 72 metal atoms, made self-consistent at the one k-point (¼, ¼, ¼). Each run begins with a rough one in PBEsol, which in a charged cell gives a BRMIX warning, as it starts from neutral atoms. Every run is a single point at a structure that r²SCAN relaxed in our DFT code, in a cell that a learned potential had quenched. r²SCAN and LAK are meta-GGAs, and HSE06 is a screened hybrid. A quadrupole coupling, as NMR sees it, is C_Q = eQV_zz/h, where V_zz is the largest principal value in size of the electric field gradient at the nucleus, with the atoms at rest and no spin. η is that tensor's asymmetry, from 0 to 1, and near 1 the sign of C_Q means little. Q is 2.85783 for ²H, −25.58 for ¹⁷O, 772 for ¹¹⁵In, 107 for ⁷¹Ga and 122 for ⁶⁷Zn, in mb (Pyykkö, Mol. Phys. 116, 1328, 2018), the last good to 8%. The cores are frozen, so their polarisation is left out. Semicore r²SCAN frees the s and p shells under the metals' d shells, with their _sv_GW potentials at 520 eV. In, Ga and Zn count as bonded to O within 2.65, 2.35 and 2.5 Å, and to H within 2.45, 2.2 and 2.25, and H to O within 1.3. Against PySCF's r²SCAN with all electrons in 11 small molecules, the gradients at In, Ga and Zn were on average 10 to 12% too small with the usual potentials, and 2 to 4% with semicore ones, which free the next s and p shells. With either they were about 4% too small at O, and 3% too large at H. In four cells of amorphous InGaZnO₄, semicore potentials raised In's by 10%, Ga's by 9% and Zn's by 4%. No value here is corrected for that. In five defects' cells with the usual potentials, a cutoff of 600 eV or four k-points moved an element's in r²SCAN by under 1% on average. No larger cell was tried, and no second code has repeated a film. Against seven measured couplings of Zn, Ga and O in crystalline oxides and hydroxides, r²SCAN's median miss was 20%, which misses our bar of 15%, LAK's 20% and HSE06's 18%. r²SCAN's were 20 to 26% too small at three Ga, 43% at the one Zn, and up to 17% too large at three O. With semicore potentials, which we tried afterwards, its median miss was 18%. We found none at In or H, or in a film."], "members": [{"member": "cell 1", "r²SCAN": 231.0, "LAK": 229.0, "HSE06": 243.0, "semicore r²SCAN": 251.0}, {"member": "cell 2", "r²SCAN": 215.0, "LAK": 212.0, "HSE06": 226.0, "semicore r²SCAN": 234.0}, {"member": "cell 3", "r²SCAN": 225.0, "LAK": 223.0, "HSE06": 236.0, "semicore r²SCAN": 243.0}, {"member": "cell 4", "r²SCAN": 205.0, "LAK": 203.0, "HSE06": 217.0, "semicore r²SCAN": 224.0}, {"member": "cell 5", "r²SCAN": 223.0, "LAK": 220.0, "HSE06": 234.0, "semicore r²SCAN": 241.0}, {"member": "cell 6", "r²SCAN": 211.0, "LAK": 209.0, "HSE06": 222.0, "semicore r²SCAN": 227.0}, {"member": "cell 7", "r²SCAN": 240.0, "LAK": 238.0, "HSE06": 253.0, "semicore r²SCAN": 259.0}, {"member": "cell 8", "r²SCAN": 209.0, "LAK": 207.0, "HSE06": 220.0, "semicore r²SCAN": 228.0}], "agreement": {"margin": 2.0, "all methods": {"on_each_member's_sign": {"agree": 8, "disagree": 0}, "on_each_pair's_order": {"agree": 26, "disagree": 0, "too_close_to_tell": 2}}, "LAK against r²SCAN": {"on_each_member's_sign": {"agree": 8, "disagree": 0}, "on_each_pair's_order": {"agree": 26, "disagree": 0, "too_close_to_tell": 2}, "mean_difference": -2.25, "mean_absolute_difference_as_percent_of_the_mean_size": 1.0, "mean_absolute_difference_in_changes_between_members_as_percent_of_their_mean_size": 3.0}, "HSE06 against r²SCAN": {"on_each_member's_sign": {"agree": 8, "disagree": 0}, "on_each_pair's_order": {"agree": 26, "disagree": 0, "too_close_to_tell": 2}, "mean_difference": 11.5, "mean_absolute_difference_as_percent_of_the_mean_size": 5.2, "mean_absolute_difference_in_changes_between_members_as_percent_of_their_mean_size": 5.4}, "semicore r²SCAN against r²SCAN": {"on_each_member's_sign": {"agree": 8, "disagree": 0}, "on_each_pair's_order": {"agree": 26, "disagree": 0, "too_close_to_tell": 2}, "mean_difference": 18.5, "mean_absolute_difference_as_percent_of_the_mean_size": 8.4, "mean_absolute_difference_in_changes_between_members_as_percent_of_their_mean_size": 8.9}}}, {"quantity": "the mean size of ⁷¹Ga's C_Q over a cell's atoms, in MHz", "methods_and_checks": ["Plane-wave PAW DFT in VASP 6.6.1, with the potentials In_d, Ga_d_GW, Zn, O and H, at 450 eV, in a periodic amorphous cell of about 72 metal atoms, made self-consistent at the one k-point (¼, ¼, ¼). Each run begins with a rough one in PBEsol, which in a charged cell gives a BRMIX warning, as it starts from neutral atoms. Every run is a single point at a structure that r²SCAN relaxed in our DFT code, in a cell that a learned potential had quenched. r²SCAN and LAK are meta-GGAs, and HSE06 is a screened hybrid. A quadrupole coupling, as NMR sees it, is C_Q = eQV_zz/h, where V_zz is the largest principal value in size of the electric field gradient at the nucleus, with the atoms at rest and no spin. η is that tensor's asymmetry, from 0 to 1, and near 1 the sign of C_Q means little. Q is 2.85783 for ²H, −25.58 for ¹⁷O, 772 for ¹¹⁵In, 107 for ⁷¹Ga and 122 for ⁶⁷Zn, in mb (Pyykkö, Mol. Phys. 116, 1328, 2018), the last good to 8%. The cores are frozen, so their polarisation is left out. Semicore r²SCAN frees the s and p shells under the metals' d shells, with their _sv_GW potentials at 520 eV. In, Ga and Zn count as bonded to O within 2.65, 2.35 and 2.5 Å, and to H within 2.45, 2.2 and 2.25, and H to O within 1.3. Against PySCF's r²SCAN with all electrons in 11 small molecules, the gradients at In, Ga and Zn were on average 10 to 12% too small with the usual potentials, and 2 to 4% with semicore ones, which free the next s and p shells. With either they were about 4% too small at O, and 3% too large at H. In four cells of amorphous InGaZnO₄, semicore potentials raised In's by 10%, Ga's by 9% and Zn's by 4%. No value here is corrected for that. In five defects' cells with the usual potentials, a cutoff of 600 eV or four k-points moved an element's in r²SCAN by under 1% on average. No larger cell was tried, and no second code has repeated a film. Against seven measured couplings of Zn, Ga and O in crystalline oxides and hydroxides, r²SCAN's median miss was 20%, which misses our bar of 15%, LAK's 20% and HSE06's 18%. r²SCAN's were 20 to 26% too small at three Ga, 43% at the one Zn, and up to 17% too large at three O. With semicore potentials, which we tried afterwards, its median miss was 18%. We found none at In or H, or in a film."], "members": [{"member": "cell 1", "r²SCAN": 17.3, "LAK": 17.4, "HSE06": 17.9, "semicore r²SCAN": 18.7}, {"member": "cell 2", "r²SCAN": 16.8, "LAK": 16.9, "HSE06": 17.4, "semicore r²SCAN": 18.2}, {"member": "cell 3", "r²SCAN": 17.0, "LAK": 17.1, "HSE06": 17.6, "semicore r²SCAN": 18.5}, {"member": "cell 4", "r²SCAN": 16.8, "LAK": 16.9, "HSE06": 17.4, "semicore r²SCAN": 18.2}, {"member": "cell 5", "r²SCAN": 15.9, "LAK": 16.0, "HSE06": 16.4, "semicore r²SCAN": 17.2}, {"member": "cell 6", "r²SCAN": 18.8, "LAK": 18.9, "HSE06": 19.5, "semicore r²SCAN": 20.4}, {"member": "cell 7", "r²SCAN": 16.9, "LAK": 17.0, "HSE06": 17.5, "semicore r²SCAN": 18.4}, {"member": "cell 8", "r²SCAN": 16.9, "LAK": 16.9, "HSE06": 17.5, "semicore r²SCAN": 18.3}], "agreement": {"margin": 0.2, "all methods": {"on_each_member's_sign": {"agree": 8, "disagree": 0}, "on_each_pair's_order": {"agree": 17, "disagree": 0, "too_close_to_tell": 11}}, "LAK against r²SCAN": {"on_each_member's_sign": {"agree": 8, "disagree": 0}, "on_each_pair's_order": {"agree": 18, "disagree": 0, "too_close_to_tell": 10}, "mean_difference": 0.0875, "mean_absolute_difference_as_percent_of_the_mean_size": 0.5, "mean_absolute_difference_in_changes_between_members_as_percent_of_their_mean_size": 3.0}, "HSE06 against r²SCAN": {"on_each_member's_sign": {"agree": 8, "disagree": 0}, "on_each_pair's_order": {"agree": 18, "disagree": 0, "too_close_to_tell": 10}, "mean_difference": 0.6, "mean_absolute_difference_as_percent_of_the_mean_size": 3.5, "mean_absolute_difference_in_changes_between_members_as_percent_of_their_mean_size": 6.0}, "semicore r²SCAN against r²SCAN": {"on_each_member's_sign": {"agree": 8, "disagree": 0}, "on_each_pair's_order": {"agree": 17, "disagree": 0, "too_close_to_tell": 11}, "mean_difference": 1.44, "mean_absolute_difference_as_percent_of_the_mean_size": 8.4, "mean_absolute_difference_in_changes_between_members_as_percent_of_their_mean_size": 12.4}}}, {"quantity": "the mean size of ¹⁷O's C_Q over a cell's atoms, in MHz", "methods_and_checks": ["Plane-wave PAW DFT in VASP 6.6.1, with the potentials In_d, Ga_d_GW, Zn, O and H, at 450 eV, in a periodic amorphous cell of about 72 metal atoms, made self-consistent at the one k-point (¼, ¼, ¼). Each run begins with a rough one in PBEsol, which in a charged cell gives a BRMIX warning, as it starts from neutral atoms. Every run is a single point at a structure that r²SCAN relaxed in our DFT code, in a cell that a learned potential had quenched. r²SCAN and LAK are meta-GGAs, and HSE06 is a screened hybrid. A quadrupole coupling, as NMR sees it, is C_Q = eQV_zz/h, where V_zz is the largest principal value in size of the electric field gradient at the nucleus, with the atoms at rest and no spin. η is that tensor's asymmetry, from 0 to 1, and near 1 the sign of C_Q means little. Q is 2.85783 for ²H, −25.58 for ¹⁷O, 772 for ¹¹⁵In, 107 for ⁷¹Ga and 122 for ⁶⁷Zn, in mb (Pyykkö, Mol. Phys. 116, 1328, 2018), the last good to 8%. The cores are frozen, so their polarisation is left out. Semicore r²SCAN frees the s and p shells under the metals' d shells, with their _sv_GW potentials at 520 eV. In, Ga and Zn count as bonded to O within 2.65, 2.35 and 2.5 Å, and to H within 2.45, 2.2 and 2.25, and H to O within 1.3. Against PySCF's r²SCAN with all electrons in 11 small molecules, the gradients at In, Ga and Zn were on average 10 to 12% too small with the usual potentials, and 2 to 4% with semicore ones, which free the next s and p shells. With either they were about 4% too small at O, and 3% too large at H. In four cells of amorphous InGaZnO₄, semicore potentials raised In's by 10%, Ga's by 9% and Zn's by 4%. No value here is corrected for that. In five defects' cells with the usual potentials, a cutoff of 600 eV or four k-points moved an element's in r²SCAN by under 1% on average. No larger cell was tried, and no second code has repeated a film. Against seven measured couplings of Zn, Ga and O in crystalline oxides and hydroxides, r²SCAN's median miss was 20%, which misses our bar of 15%, LAK's 20% and HSE06's 18%. r²SCAN's were 20 to 26% too small at three Ga, 43% at the one Zn, and up to 17% too large at three O. With semicore potentials, which we tried afterwards, its median miss was 18%. We found none at In or H, or in a film."], "members": [{"member": "cell 1", "r²SCAN": 4.32, "LAK": 4.06, "HSE06": 4.49, "semicore r²SCAN": 4.33}, {"member": "cell 2", "r²SCAN": 4.48, "LAK": 4.21, "HSE06": 4.65, "semicore r²SCAN": 4.49}, {"member": "cell 3", "r²SCAN": 4.3, "LAK": 4.04, "HSE06": 4.47, "semicore r²SCAN": 4.31}, {"member": "cell 4", "r²SCAN": 4.5, "LAK": 4.22, "HSE06": 4.68, "semicore r²SCAN": 4.51}, {"member": "cell 5", "r²SCAN": 4.4, "LAK": 4.13, "HSE06": 4.57, "semicore r²SCAN": 4.41}, {"member": "cell 6", "r²SCAN": 4.66, "LAK": 4.37, "HSE06": 4.84, "semicore r²SCAN": 4.66}, {"member": "cell 7", "r²SCAN": 4.53, "LAK": 4.25, "HSE06": 4.71, "semicore r²SCAN": 4.54}, {"member": "cell 8", "r²SCAN": 4.81, "LAK": 4.5, "HSE06": 5.0, "semicore r²SCAN": 4.81}], "agreement": {"margin": 0.02, "all methods": {"on_each_member's_sign": {"agree": 8, "disagree": 0}, "on_each_pair's_order": {"agree": 26, "disagree": 0, "too_close_to_tell": 2}}, "LAK against r²SCAN": {"on_each_member's_sign": {"agree": 8, "disagree": 0}, "on_each_pair's_order": {"agree": 26, "disagree": 0, "too_close_to_tell": 2}, "mean_difference": -0.278, "mean_absolute_difference_as_percent_of_the_mean_size": 6.2, "mean_absolute_difference_in_changes_between_members_as_percent_of_their_mean_size": 9.5}, "HSE06 against r²SCAN": {"on_each_member's_sign": {"agree": 8, "disagree": 0}, "on_each_pair's_order": {"agree": 26, "disagree": 0, "too_close_to_tell": 2}, "mean_difference": 0.176, "mean_absolute_difference_as_percent_of_the_mean_size": 3.9, "mean_absolute_difference_in_changes_between_members_as_percent_of_their_mean_size": 4.0}, "semicore r²SCAN against r²SCAN": {"on_each_member's_sign": {"agree": 8, "disagree": 0}, "on_each_pair's_order": {"agree": 26, "disagree": 0, "too_close_to_tell": 2}, "mean_difference": 0.0075, "mean_absolute_difference_as_percent_of_the_mean_size": 0.2, "mean_absolute_difference_in_changes_between_members_as_percent_of_their_mean_size": 2.1}}}]}